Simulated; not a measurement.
{"formula": "C5H5AlBr3N", "space_group": "P2_1/c", "property": "band gap", "method": {"name": "HSE06, without phonons or spin–orbit coupling, but for the values that name the coupling", "program": "dft", "known_error": "In our tests on crystals of molecules or rare-gas atoms, HSE06's gap was 2 to 4.6 eV narrower than our G₀W₀'s and 3.8 narrower than one measured band gap, though 0.3 above one edge of absorption."}, "notes": ["Coordinates of k are in the reciprocal axes of the conventional cell."], "values": {"band_gap_eV": 4.72, "gap_type": "direct", "valence_top_at": "zone-boundary point k = (0.5, 0, 0)", "conduction_bottom_at": "zone-boundary point k = (0.5, 0, 0)", "least_direct_gap_eV": 4.72, "band_gap_with_spin_orbit_eV": 4.66}, "structure": {"cell": {"a": 6.618, "b": 16.008, "c": 10.114, "beta": 116.87}, "sites": [["N", "4e", 0.2283, 0.1972, 0.2203], ["H", "4e", 0.1088, 0.7128, 0.4302], ["H", "4e", 0.1048, 0.5379, 0.7147], ["H", "4e", 0.2026, 0.5624, 0.4368], ["H", "4e", 0.4393, 0.6703, 0.1303], ["H", "4e", 0.4956, 0.0179, 0.3712], ["Al", "4e", 0.3054, 0.1864, 0.7182], ["C", "4e", 0.0182, 0.1675, 0.1359], ["C", "4e", 0.0314, 0.5836, 0.3678], ["C", "4e", 0.1399, 0.0283, 0.2167], ["C", "4e", 0.3565, 0.0589, 0.304], ["C", "4e", 0.3946, 0.1436, 0.304], ["Br", "4e", 0.029, 0.1248, 0.5126], ["Br", "4e", 0.3379, 0.1266, 0.9325], ["Br", "4e", 0.3494, 0.6865, 0.7841]], "relaxed_in": "r²SCAN+rVV10", "starting_structure": "a measured one from the Crystallography Open Database"}, "ground_state": {"method": "r²SCAN+rVV10", "program": "dft", "energy_above_hull_meV_per_atom": 148, "band_gap_eV": 3.83, "magnetic_order": "none"}, "notes_on_the_results": {"notes": ["The gap with spin–orbit coupling is HSE06's, less the 0.06 eV that the coupling takes from the gap in r²SCAN on this structure."]}, "run_times": {"this_property": ["HSE06 single point with band energies (60 atoms, 6 k-points, bands at 6 k-points): 43 s on 32 vCPUs (Intel Xeon).", "r²SCAN single point, 2 runs (60 atoms): 8 s (12 k-points) and 22 s (40 k-points) on 16 vCPUs (Intel Xeon).", "r²SCAN single point with band energies, 2 runs (60 atoms, 12 k-points): 7 s (bands at 5 k-points) and 22 s (bands at 28 k-points) on 16 vCPUs.", "r²SCAN+SOC single point with band energies (60 atoms, 12 k-points, with a search for the band edges over many further k-points): 43 s on 16 vCPUs (Intel Xeon).", "Together these used 50 vCPU-minutes.", "Of these, the runs added for a study of the band edges with spin–orbit coupling (methods run: r²SCAN, r²SCAN+SOC) used 27 vCPU-minutes.", "A calculation may also rest on runs that weren't added for it."]}}